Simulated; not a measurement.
{"formula": "Fe3Ir", "space_group": "Immm", "property": "Mössbauer parameters", "of": {"nucleus": "193Ir"}, "method": {"name": "r²SCAN", "program": "dft", "known_error": "These runs use the DFT code's usual PAW data, as the ground state did."}, "notes": ["The hyperfine field rests on the calculated magnetic order, leaves out its orbital and dipolar parts, which can be as large, and isn't given as a value. It has hardly been tested at this nucleus, and may be several times off.", "Spin–orbit coupling is left out, which can move the gradients at and beside Ir. In our tests it moved some heavy elements' by next to nothing, and Bi's in Bi₂Se₃ by over half.", "The gradients are those of the magnetic state, whose order, uneven filling of the orbitals or slight distortion can give a site a gradient or an asymmetry that the structure's symmetry forbids.", "The remaining notes are on the crystal's structure and ground state.", "r²SCAN puts the magnetic metals Cr, Fe and Co too low in energy beside many of their compounds, so one that has been made can seem unstable, most of all where that element is among its competing phases.", "The magnetic orders were compared without spin–orbit coupling, which is strong on Ir, and can change which is lowest.", "r²SCAN can give a metal moments that are too large, or that the real one lacks, and can choose the wrong order."], "values": {"sites": {"Ir": {"isomer_shift_mm_per_s": 0.67, "quadrupole_splitting_mm_per_s": 0.49, "Vzz_1e21_V_per_m2": 3.11, "asymmetry": 0.31, "Vzz_axis": "along a", "contact_hyperfine_field_T": null}}}, "structure": {"cell": {"a": 2.918, "b": 4.172, "c": 8.342}, "sites": [["Fe", "2a", 0, 0, 0], ["Fe", "4j", 0.5, 0, 0.2464], ["Ir", "2c", 0.5, 0.5, 0]], "relaxed_in": "r²SCAN", "starting_structure": "a calculated one from the Alexandria database"}, "ground_state": {"method": "r²SCAN", "program": "dft", "energy_above_hull_meV_per_atom": 7, "magnetic_order": "ferromagnetic"}, "notes_on_the_results": {"notes": ["The parameters are for atoms at rest. Velocities are for the γ ray of 73 keV. The splitting has the sign of eQVzz, for the ground level's tabulated quadrupole moment Q of +751 mb (Stone, IAEA, INDC(NDS)-0833, 2021).", "At Ir the calculation gives a contact hyperfine field of −141.2 T, counted as positive along the crystal's net spin moment.", "By Löwdin's projections in the DFT code, Ir's d orbitals hold 8.13 electrons, and dxy + dx²−y² − (dxz + dyz)/2 − dz² is +0.05, with z along the axis of Vzz. These counts move charge from anions to cations, so they compare only between sites with like neighbours, and to about 0.03 electron. A positive imbalance makes Vzz more positive, but uneven p orbitals, which aren't counted, often outweigh it.", "The isomer shift is against Ir metal, from the density at the nucleus by a straight line that is fitted to the measured shifts of 7 sites. So few sites make the known error itself unsure, and five of them are complex ions, which we calculated in salts of our own choice.", "The remaining notes are on the crystal's structure and ground state.", "The crystal lies 7 meV per atom above another structure of this formula, one built by analogy with a form of Fe₃Co, in space group P4/mmm."]}, "run_times": {"this_property": ["r²SCAN single point with electric field gradients (4 atoms, 20,000 k-points, spin-polarised): 68 s on 16 vCPUs (Intel Xeon).", "r²SCAN single point with electric field gradients on a coarser k-mesh as a check (4 atoms, 8,192 k-points, spin-polarised): 59 s on 16 vCPUs (Intel Xeon).", "r²SCAN single point (4 atoms, 4,096 k-points, spin-polarised): 41 s on 16 vCPUs (AMD EPYC).", "Together these used 45 vCPU-minutes."]}}